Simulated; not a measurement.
{"formula": "BaIr2Sn2", "space_group": "I4/mmm", "property": "electric field gradients and quadrupole couplings", "method": {"name": "r²SCAN", "program": "dft", "known_error": "These runs use's own PAW data, which differ from the ground state's."}, "notes": ["The gradients are for atoms at rest. Vzz is the tensor's principal value of largest size. A coupling is the size of eQVzz/h, for the isotope's tabulated quadrupole moment Q (Stone, IAEA, INDC(NDS)-0833, 2021).", "Spin–orbit coupling is left out, which can move the gradients at and beside Ir and Sn. In our tests it moved some heavy elements' by next to nothing, and Bi's in Bi₂Se₃ by over half."], "caution": "Some of these results are doubtful; see the notes after them.", "values": {"sites": {"Ba": {"Vzz_1e21_V_per_m2": 13.4, "asymmetry": 0.0, "isotope": "137Ba", "quadrupole_coupling_size_MHz": 76.4, "highest_NQR_line_MHz": 38.2}, "Ir": {"Vzz_1e21_V_per_m2": -4.14, "asymmetry": 0.0, "Vzz_axis": "along c (towards a neighbouring Ir)", "isotope": "191Ir", "quadrupole_coupling_size_MHz": 81.7, "highest_NQR_line_MHz": 40.8}, "Sn": {"Vzz_1e21_V_per_m2": -4.9, "asymmetry": 0.0}}}, "structure": {"cell": {"a": 4.614, "c": 10.944}, "sites": [["Ba", "2a", 0, 0, 0], ["Ir", "4e", 0, 0, 0.3857], ["Sn", "4d", 0, 0.5, 0.25]], "relaxed_in": "r²SCAN", "starting_structure": "a calculated one from the Open Quantum Materials Database"}, "ground_state": {"method": "r²SCAN", "program": "dft", "energy_above_hull_meV_per_atom": 75, "magnetic_order": "none"}, "notes_on_the_results": {"notes": ["At Ir, a coarser mesh of k-points changes the gradient by 14%.", "By Löwdin's projections in the DFT code, Ir's d orbitals hold 8.10 electrons, and dxy + dx²−y² − (dxz + dyz)/2 − dz² is +0.11, with z along the axis of Vzz. These counts move charge from anions to cations, so they compare only between sites with like neighbours, and to about 0.03 electron. A positive imbalance makes Vzz more positive, but uneven p orbitals, which aren't counted, often outweigh it.", "The gradient at Ir is less sure than the known error says.", "At Ba and Sn, a coarser mesh of k-points may change the gradient by up to a quarter, or by 0.04 × 10²¹ V/m² where it is small.", "The remaining notes are on the crystal's structure and ground state.", "Another structure of this formula, one from OQMD in space group P4/nmm, lies 61 meV per atom below the crystal."]}, "run_times": {"this_property": ["r²SCAN single point with electric field gradients (5 atoms, 3,888 k-points): 54 s on 4 vCPUs (Intel Xeon).", "r²SCAN single point with electric field gradients on a coarser k-mesh as a check (5 atoms, 1,600 k-points): 26 s on 4 vCPUs (Intel Xeon).", "r²SCAN single point (5 atoms, 864 k-points): 19 s on 4 vCPUs (Intel Xeon).", "Together these used 6.6 vCPU-minutes."]}}